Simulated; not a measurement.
{"material": "amorphous Y₀.₆Ti₀.₄O₁.₇ on GaN", "family": "amorphous insulators on GaN and silicon carbide", "design": {"channel": "GaN", "host": "Y", "guest": "Ti", "share": 0.4, "nitrogen": 0}, "what": "one periodic stack of amorphous Y₀.₆Ti₀.₄O₁.₇ and GaN(0001), with two interfaces", "formula": "Ga120Ti16Y24H18N120O77", "method": "Quenched from the melt with the learned potential PET-MAD, and partly relaxed in r²SCAN with the channel's inner planes held. The barriers use this stack's line-up, HSE06 edges for the channel, and dielectric-dependent PBE0 edges for the vibrating glass. The channel is two mirrored halves, whose backs are capped with hydrogen and face each other across a gap.", "check_against_measurements": {"summary": "Barriers for holes were compared with 18 photoemission values from three groups, mostly of simple oxides on GaN. A change of insulator within one group's values was 0.63 eV off, against 1.03 eV for predicting no change, but among the metal oxides alone it was hardly better than predicting no change. Barriers for electrons failed the same check (1.6 eV off, no better than no change), and oxynitrides, the interface's own dipole and the other properties are unchecked.", "properties": {"barrier for holes": {"bar": "missed, with an error in a change of 0.63 eV, where 0.5 was allowed and predicting no change gives 1.03", "least_change_taken_as_resolved": "0.65 eV"}}, "failed": {"barrier for electrons": "an error in a change of 1.63 eV, against a bar of 0.50 and 1.60 for predicting no change"}}, "known_limit": "Against 12 measured cases on GaN and SiC, ten of this method's conduction edges were within about 0.8 eV, as often high as low. MgO's was about 3 eV too low, and that of an oxide of Al and Ti 1.5 eV too high. So a change in the barrier for electrons between insulators was no better than predicting none.", "caveats": ["By our own rule, a cell is partly crystallised if its cations' strongest Bragg peak is over half a perfect crystal's. Glassy ones have 0.15 to 0.4 of it, and some lie between.", "The hybrid's gaps of these glasses can miss those of real films by about 2 eV either way. Silica's is 9.9 eV against a measured 8.9 (Afanas'ev and Stesmans, 2000), and MgO's barriers on GaN are 2.3 eV for holes and 0.1 for electrons, against a measured 1.2 and 2.8 (Supardan and colleagues, 2019)."], "quench_ps": 13.8, "partly_crystallised": false, "strongest_bragg_peak_of_the_cations": 0.261, "barriers_ev": {"electrons": 1.543, "holes": 0.773}, "r2scan_gap_at_one_k_point_ev": 2.404, "largest_force_left_ev_angstrom": 0.084, "structure_from_learned_potential": {"lattice_angstrom": [[9.567, 5.524, 0.0], [-9.567, 5.524, 0.0], [0.0, 0.0, 46.166]], "sites_fractional": [["Ga", 0.9999, 0.5032, 0.6082], ["Ga", 0.1684, 0.8341, 0.6068], ["Ga", 0.9989, 0.9989, 0.6088], ["Ga", 0.1612, 0.3316, 0.6076], ["Ga", 0.3361, 0.6671, 0.6065], ["Ga", 0.3341, 0.1749, 0.6043], ["Ga", 0.5016, 0.5005, 0.6073], ["Ga", 0.6642, 0.8291, 0.6115], ["Ga", 0.5005, 0.0055, 0.6089], ["Ga", 0.6688, 0.3378, 0.6058], ["Ga", 0.8343, 0.6703, 0.6044], ["Ga", 0.8272, 0.1671, 0.6123], ["N", 0.1676, 0.6668, 0.5934], ["N", 0.3339, 0.0038, 0.5939], ["N", 0.1603, 0.1657, 0.5931], ["N", 0.3315, 0.4971, 0.5939], ["N", 0.5033, 0.8383, 0.5955], ["N", 0.5044, 0.3384, 0.5923], ["N", 0.6642, 0.6683, 0.5934], ["N", 0.8295, 0.0, 0.5969], ["N", 0.6677, 0.1688, 0.5942], ["N", 0.8361, 0.5028, 0.5929], ["N", 0.0047, 0.8381, 0.5931], ["N", 0.9941, 0.3323, 0.5957], ["Ga", 0.1665, 0.6663, 0.5513], ["Ga", 0.3339, 0.0001, 0.5514], ["Ga", 0.1647, 0.1661, 0.5511], ["Ga", 0.3329, 0.4991, 0.5515], ["Ga", 0.5016, 0.8346, 0.5523], ["Ga", 0.5012, 0.3347, 0.5505], ["Ga", 0.6657, 0.6674, 0.5513], ["Ga", 0.8322, 0.0001, 0.5532], ["Ga", 0.6674, 0.1665, 0.5519], ["Ga", 0.8342, 0.5002, 0.5509], ["Ga", 0.0014, 0.835, 0.5511], ["Ga", 0.9983, 0.3325, 0.5524], ["N", 0.0, 0.5, 0.5376], ["N", 0.1667, 0.8333, 0.5376], ["N", 0.0, 0.0, 0.5376], ["N", 0.1667, 0.3333, 0.5376], ["N", 0.3333, 0.6667, 0.5376], ["N", 0.3333, 0.1667, 0.5376], ["N", 0.5, 0.5, 0.5376], ["N", 0.6667, 0.8333, 0.5376], ["N", 0.5, 0.0, 0.5376], ["N", 0.6667, 0.3333, 0.5376], ["N", 0.8333, 0.6667, 0.5376], ["N", 0.8333, 0.1667, 0.5376], ["Ga", 0.0, 0.5, 0.4952], ["Ga", 0.1667, 0.8333, 0.4952], ["Ga", 0.0, 0.0, 0.4952], ["Ga", 0.1667, 0.3333, 0.4952], ["Ga", 0.3333, 0.6667, 0.4952], ["Ga", 0.3333, 0.1667, 0.4952], ["Ga", 0.5, 0.5, 0.4952], ["Ga", 0.6667, 0.8333, 0.4952], ["Ga", 0.5, 0.0, 0.4952], ["Ga", 0.6667, 0.3333, 0.4952], ["Ga", 0.8333, 0.6667, 0.4952], ["Ga", 0.8333, 0.1667, 0.4952], ["N", 0.1667, 0.6667, 0.4814], ["N", 0.3333, 1.0, 0.4814], ["N", 0.1667, 0.1667, 0.4814], ["N", 0.3333, 0.5, 0.4814], ["N", 0.5, 0.8333, 0.4814], ["N", 0.5, 0.3333, 0.4814], ["N", 0.6667, 0.6667, 0.4814], ["N", 0.8333, 1.0, 0.4814], ["N", 0.6667, 0.1667, 0.4814], ["N", 0.8333, 0.5, 0.4814], ["N", 0.0, 0.8333, 0.4814], ["N", 1.0, 0.3333, 0.4814], ["Ga", 0.1667, 0.6667, 0.439], ["Ga", 0.3333, 1.0, 0.439], ["Ga", 0.1667, 0.1667, 0.439], ["Ga", 0.3333, 0.5, 0.439], ["Ga", 0.5, 0.8333, 0.439], ["Ga", 0.5, 0.3333, 0.439], ["Ga", 0.6667, 0.6667, 0.439], ["Ga", 0.8333, 1.0, 0.439], ["Ga", 0.6667, 0.1667, 0.439], ["Ga", 0.8333, 0.5, 0.439], ["Ga", 0.0, 0.8333, 0.439], ["Ga", 1.0, 0.3333, 0.439], ["N", 0.0, 0.5, 0.4251], ["N", 0.1667, 0.8333, 0.4251], ["N", 0.0, 0.0, 0.4251], ["N", 0.1667, 0.3333, 0.4251], ["N", 0.3333, 0.6667, 0.4251], ["N", 0.3333, 0.1667, 0.4251], ["N", 0.5, 0.5, 0.4251], ["N", 0.6667, 0.8333, 0.4251], ["N", 0.5, 0.0, 0.4251], ["N", 0.6667, 0.3333, 0.4251], ["N", 0.8333, 0.6667, 0.4251], ["N", 0.8333, 0.1667, 0.4251], ["Ga", 0.0, 0.5, 0.3827], ["Ga", 0.1667, 0.8333, 0.3827], ["Ga", 0.0, 0.0, 0.3827], ["Ga", 0.1667, 0.3333, 0.3827], ["Ga", 0.3333, 0.6667, 0.3827], ["Ga", 0.3333, 0.1667, 0.3827], ["Ga", 0.5, 0.5, 0.3827], ["Ga", 0.6667, 0.8333, 0.3827], ["Ga", 0.5, 0.0, 0.3827], ["Ga", 0.6667, 0.3333, 0.3827], ["Ga", 0.8333, 0.6667, 0.3827], ["Ga", 0.8333, 0.1667, 0.3827], ["N", 0.1667, 0.6667, 0.3689], ["N", 0.3333, 1.0, 0.3689], ["N", 0.1667, 0.1667, 0.3689], ["N", 0.3333, 0.5, 0.3689], ["N", 0.5, 0.8333, 0.3689], ["N", 0.5, 0.3333, 0.3689], ["N", 0.6667, 0.6667, 0.3689], ["N", 0.8333, 1.0, 0.3689], ["N", 0.6667, 0.1667, 0.3689], ["N", 0.8333, 0.5, 0.3689], ["N", 0.0, 0.8333, 0.3689], ["N", 1.0, 0.3333, 0.3689], ["H", 0.3333, 1.0, 0.3468], ["H", 0.1667, 0.1667, 0.3468], ["H", 0.3333, 0.5, 0.3468], ["H", 0.5, 0.8333, 0.3468], ["H", 0.6667, 0.6667, 0.3468], ["H", 0.6667, 0.1667, 0.3468], ["H", 0.8333, 0.5, 0.3468], ["H", 0.0, 0.8333, 0.3468], ["H", 1.0, 0.3333, 0.3468], ["Ga", 0.9966, 0.4959, 0.0005], ["Ga", 0.1702, 0.8289, 0.0009], ["Ga", 0.0014, 0.9944, 0.9995], ["Ga", 0.1656, 0.3256, 0.9976], ["Ga", 0.3307, 0.6637, 0.996], ["Ga", 0.3384, 0.1698, 0.9995], ["Ga", 0.4993, 0.5022, 0.9983], ["Ga", 0.6685, 0.8304, 0.9982], ["Ga", 0.5001, 0.9975, 0.0077], ["Ga", 0.6664, 0.3324, 0.0035], ["Ga", 0.8281, 0.6581, 0.9997], ["Ga", 0.8319, 0.1655, 0.9993], ["N", 0.1666, 0.6605, 0.0136], ["N", 0.3342, 0.0003, 0.0143], ["N", 0.1671, 0.162, 0.0134], ["N", 0.3293, 0.4977, 0.0121], ["N", 0.4979, 0.8281, 0.0128], ["N", 0.5007, 0.3366, 0.0145], ["N", 0.6656, 0.666, 0.0139], ["N", 0.8347, 0.9994, 0.0126], ["N", 0.667, 0.1633, 0.0154], ["N", 0.8341, 0.4969, 0.0156], ["N", 0.0009, 0.8283, 0.0134], ["N", 1.0, 0.329, 0.0131], ["Ga", 0.1671, 0.6653, 0.0559], ["Ga", 0.3317, 0.0005, 0.0571], ["Ga", 0.1664, 0.1665, 0.0557], ["Ga", 0.3326, 0.4995, 0.0548], ["Ga", 0.4995, 0.8297, 0.0563], ["Ga", 0.4995, 0.3345, 0.0563], ["Ga", 0.6664, 0.6661, 0.0558], ["Ga", 0.8337, 0.9998, 0.0555], ["Ga", 0.6686, 0.1676, 0.0577], ["Ga", 0.8345, 0.5008, 0.057], ["Ga", 0.9996, 0.8325, 0.0558], ["Ga", 0.0008, 0.3329, 0.0556], ["N", 0.0, 0.5, 0.0701], ["N", 0.1667, 0.8333, 0.0701], ["N", 0.0, 0.0, 0.0701], ["N", 0.1667, 0.3333, 0.0701], ["N", 0.3333, 0.6667, 0.0701], ["N", 0.3333, 0.1667, 0.0701], ["N", 0.5, 0.5, 0.0701], ["N", 0.6667, 0.8333, 0.0701], ["N", 0.5, 0.0, 0.0701], ["N", 0.6667, 0.3333, 0.0701], ["N", 0.8333, 0.6667, 0.0701], ["N", 0.8333, 0.1667, 0.0701], ["Ga", 0.0, 0.5, 0.1125], ["Ga", 0.1667, 0.8333, 0.1125], ["Ga", 0.0, 0.0, 0.1125], ["Ga", 0.1667, 0.3333, 0.1125], ["Ga", 0.3333, 0.6667, 0.1125], ["Ga", 0.3333, 0.1667, 0.1125], ["Ga", 0.5, 0.5, 0.1125], ["Ga", 0.6667, 0.8333, 0.1125], ["Ga", 0.5, 0.0, 0.1125], ["Ga", 0.6667, 0.3333, 0.1125], ["Ga", 0.8333, 0.6667, 0.1125], ["Ga", 0.8333, 0.1667, 0.1125], ["N", 0.1667, 0.6667, 0.1264], ["N", 0.3333, 1.0, 0.1264], ["N", 0.1667, 0.1667, 0.1264], ["N", 0.3333, 0.5, 0.1264], ["N", 0.5, 0.8333, 0.1264], ["N", 0.5, 0.3333, 0.1264], ["N", 0.6667, 0.6667, 0.1264], ["N", 0.8333, 1.0, 0.1264], ["N", 0.6667, 0.1667, 0.1264], ["N", 0.8333, 0.5, 0.1264], ["N", 0.0, 0.8333, 0.1264], ["N", 1.0, 0.3333, 0.1264], ["Ga", 0.1667, 0.6667, 0.1688], ["Ga", 0.3333, 1.0, 0.1688], ["Ga", 0.1667, 0.1667, 0.1688], ["Ga", 0.3333, 0.5, 0.1688], ["Ga", 0.5, 0.8333, 0.1688], ["Ga", 0.5, 0.3333, 0.1688], ["Ga", 0.6667, 0.6667, 0.1688], ["Ga", 0.8333, 1.0, 0.1688], ["Ga", 0.6667, 0.1667, 0.1688], ["Ga", 0.8333, 0.5, 0.1688], ["Ga", 0.0, 0.8333, 0.1688], ["Ga", 1.0, 0.3333, 0.1688], ["N", 0.0, 0.5, 0.1826], ["N", 0.1667, 0.8333, 0.1826], ["N", 0.0, 0.0, 0.1826], ["N", 0.1667, 0.3333, 0.1826], ["N", 0.3333, 0.6667, 0.1826], ["N", 0.3333, 0.1667, 0.1826], ["N", 0.5, 0.5, 0.1826], ["N", 0.6667, 0.8333, 0.1826], ["N", 0.5, 0.0, 0.1826], ["N", 0.6667, 0.3333, 0.1826], ["N", 0.8333, 0.6667, 0.1826], ["N", 0.8333, 0.1667, 0.1826], ["Ga", 0.0, 0.5, 0.225], ["Ga", 0.1667, 0.8333, 0.225], ["Ga", 0.0, 0.0, 0.225], ["Ga", 0.1667, 0.3333, 0.225], ["Ga", 0.3333, 0.6667, 0.225], ["Ga", 0.3333, 0.1667, 0.225], ["Ga", 0.5, 0.5, 0.225], ["Ga", 0.6667, 0.8333, 0.225], ["Ga", 0.5, 0.0, 0.225], ["Ga", 0.6667, 0.3333, 0.225], ["Ga", 0.8333, 0.6667, 0.225], ["Ga", 0.8333, 0.1667, 0.225], ["N", 0.1667, 0.6667, 0.2389], ["N", 0.3333, 1.0, 0.2389], ["N", 0.1667, 0.1667, 0.2389], ["N", 0.3333, 0.5, 0.2389], ["N", 0.5, 0.8333, 0.2389], ["N", 0.5, 0.3333, 0.2389], ["N", 0.6667, 0.6667, 0.2389], ["N", 0.8333, 1.0, 0.2389], ["N", 0.6667, 0.1667, 0.2389], ["N", 0.8333, 0.5, 0.2389], ["N", 0.0, 0.8333, 0.2389], ["N", 1.0, 0.3333, 0.2389], ["H", 0.3333, 1.0, 0.261], ["H", 0.1667, 0.1667, 0.261], ["H", 0.3333, 0.5, 0.261], ["H", 0.5, 0.8333, 0.261], ["H", 0.6667, 0.6667, 0.261], ["H", 0.6667, 0.1667, 0.261], ["H", 0.8333, 0.5, 0.261], ["H", 0.0, 0.8333, 0.261], ["H", 1.0, 0.3333, 0.261], ["O", 0.2288, 0.7243, 0.7597], ["O", 0.9789, 0.8911, 0.7555], ["Y", 0.8432, 0.5393, 0.6758], ["O", 0.194, 0.8236, 0.9618], ["Y", 0.9962, 0.7876, 0.9387], ["O", 0.2009, 0.6692, 0.7009], ["O", 0.0624, 0.9457, 0.8382], ["Ti", 0.7606, 0.377, 0.7414], ["O", 0.8405, 0.9332, 0.6988], ["O", 0.4923, 0.8644, 0.7808], ["Y", 0.5251, 0.6841, 0.9263], ["O", 0.4206, 0.8225, 0.8362], ["O", 0.698, 0.8882, 0.8999], ["O", 0.8452, 0.6839, 0.6431], ["Y", 0.0953, 0.799, 0.7331], ["O", 0.7282, 0.3742, 0.9122], ["O", 0.4996, 0.4037, 0.7938], ["O", 0.5055, 0.1974, 0.6905], ["O", 0.9768, 0.4698, 0.96], ["Ti", 0.6458, 0.205, 0.6694], ["Ti", 0.3325, 0.8356, 0.7995], ["O", 0.2044, 0.6232, 0.811], ["O", 0.1021, 0.3976, 0.8512], ["Y", 0.5355, 0.3614, 0.9351], ["Y", 0.7271, 0.5306, 0.8059], ["O", 0.2224, 0.9388, 0.9117], ["Ti", 0.0362, 0.7568, 0.8289], ["O", 0.3536, 0.2379, 0.8993], ["O", 0.6929, 0.3546, 0.6462], ["Y", 0.972, 0.1472, 0.6796], ["O", 0.0055, 0.069, 0.9003], ["O", 0.0005, 0.9779, 0.9589], ["O", 0.2644, 0.9848, 0.716], ["O", 0.2349, 0.2043, 0.6927], ["Y", 0.2269, 0.4262, 0.8053], ["O", 0.8078, 0.1699, 0.9588], ["O", 0.1345, 0.6513, 0.911], ["Ti", 0.1923, 0.6716, 0.6628], ["O", 0.5838, 0.2103, 0.7496], ["O", 0.3236, 0.2112, 0.8354], ["Y", 0.3887, 0.2003, 0.731], ["O", 0.6567, 0.7867, 0.6518], ["O", 0.0024, 0.232, 0.723], ["O", 0.3204, 0.526, 0.8988], ["Y", 0.1863, 0.1431, 0.931], ["O", 0.1465, 0.8411, 0.796], ["Ti", 0.8198, 0.3349, 0.9412], ["O", 0.8595, 0.4287, 0.8605], ["O", 0.1983, 0.8326, 0.6471], ["Y", 0.7732, 0.8539, 0.7441], ["O", 0.3352, 0.6652, 0.6464], ["Y", 0.2775, 0.0293, 0.8671], ["Y", 0.3013, 0.0377, 0.6708], ["Ti", 0.936, 0.3221, 0.8695], ["O", 0.3595, 0.187, 0.9605], ["O", 0.4166, 0.0301, 0.8047], ["O", 0.3993, 0.5712, 0.7765], ["Y", 0.5899, 0.9522, 0.868], ["O", 0.9527, 0.5614, 0.7453], ["O", 0.5515, 0.6788, 0.7283], ["Ti", 0.5315, 0.5335, 0.7565], ["O", 0.4986, 0.5121, 0.9588], ["O", 0.6721, 0.3157, 0.9644], ["O", 0.6136, 0.4133, 0.8527], ["Y", 0.4162, 0.4163, 0.8702], ["O", 0.6976, 0.6264, 0.6895], ["O", 0.1465, 0.3135, 0.6484], ["O", 0.9704, 0.7647, 0.6927], ["O", 0.9861, 0.9827, 0.6496], ["Ti", 0.0701, 0.5773, 0.7768], ["O", 0.9471, 0.3213, 0.9097], ["Ti", 0.6617, 0.2713, 0.8516], ["O", 0.6855, 0.6918, 0.7829], ["Y", 0.1599, 0.4735, 0.9318], ["O", 0.2998, 0.1483, 0.7754], ["O", 0.1615, 0.7803, 0.8558], ["O", 0.6394, 0.2683, 0.8125], ["O", 0.8254, 0.6362, 0.9611], ["O", 0.5108, 0.1148, 0.8661], ["Ti", 0.3069, 0.3416, 0.6666], ["O", 0.6697, 0.8403, 0.959], ["Ti", 0.9584, 0.2282, 0.7597], ["O", 0.1144, 0.4419, 0.7652], ["Ti", 0.4284, 0.22, 0.8044], ["O", 0.8083, 0.1688, 0.6535], ["O", 0.016, 0.5336, 0.649], ["Y", 0.5458, 0.7344, 0.8107], ["O", 0.3892, 0.3979, 0.7378], ["Y", 0.305, 0.5778, 0.7325], ["O", 0.8433, 0.6902, 0.8414], ["O", 0.6824, 0.4844, 0.7512], ["Ti", 0.8635, 0.8194, 0.6721], ["Ti", 0.5495, 0.6323, 0.6765], ["O", 0.0652, 0.2072, 0.7891], ["O", 0.8374, 0.3019, 0.7681], ["Y", 0.0916, 0.0216, 0.7917], ["Y", 0.8753, 0.8997, 0.8672], ["O", 0.7739, 0.3442, 0.7022], ["O", 0.3346, 0.2113, 0.6427], ["O", 0.7052, 0.8851, 0.8395], ["O", 0.7717, 0.1693, 0.857], ["Y", 0.6321, 0.0984, 0.781], ["O", 0.8921, 0.7666, 0.8996], ["O", 0.5071, 0.0505, 0.6482], ["O", 0.9455, 0.5822, 0.8052], ["O", 0.1535, 0.3014, 0.9576], ["Y", 0.8391, 0.0146, 0.9336], ["Y", 0.7806, 0.5598, 0.8835], ["O", 0.3307, 0.6694, 0.9553], ["O", 0.3599, 0.5074, 0.6895], ["O", 0.4156, 0.8239, 0.9014], ["O", 0.3969, 0.5543, 0.8384], ["Y", 0.26, 0.6382, 0.8618], ["Ti", 0.2739, 0.8081, 0.9253], ["O", 0.4909, 0.491, 0.6477], ["O", 0.7965, 0.0449, 0.764], ["O", 0.5837, 0.5386, 0.9018]]}, "structure_after_r2scan": {"lattice_angstrom": [[9.567, 5.524, 0.0], [-9.567, 5.524, 0.0], [0.0, 0.0, 46.166]], "sites_fractional": [["Ga", 0.0013, 0.504, 0.6084], ["Ga", 0.1698, 0.8351, 0.6069], ["Ga", 0.9996, 0.9993, 0.6088], ["Ga", 0.1623, 0.3319, 0.6077], ["Ga", 0.3372, 0.6678, 0.6065], ["Ga", 0.3349, 0.1749, 0.6046], ["Ga", 0.5026, 0.5008, 0.6075], ["Ga", 0.6652, 0.8293, 0.6115], ["Ga", 0.5018, 0.0067, 0.6092], ["Ga", 0.6702, 0.3386, 0.6063], ["Ga", 0.8355, 0.6703, 0.6048], ["Ga", 0.8284, 0.1675, 0.6123], ["N", 0.1688, 0.6677, 0.5934], ["N", 0.3353, 0.0045, 0.5939], ["N", 0.1614, 0.1663, 0.5932], ["N", 0.3326, 0.4976, 0.594], ["N", 0.5045, 0.8391, 0.5955], ["N", 0.5055, 0.3387, 0.5925], ["N", 0.6655, 0.6685, 0.5935], ["N", 0.8302, 0.0002, 0.5968], ["N", 0.6689, 0.1699, 0.5943], ["N", 0.8374, 0.5033, 0.593], ["N", 0.0055, 0.8384, 0.5932], ["N", 0.9955, 0.3332, 0.5957], ["Ga", 0.1665, 0.6665, 0.5514], ["Ga", 0.3341, 0.0003, 0.5516], ["Ga", 0.1649, 0.1662, 0.5513], ["Ga", 0.333, 0.4992, 0.5516], ["Ga", 0.5018, 0.835, 0.5525], ["Ga", 0.5014, 0.3347, 0.5508], ["Ga", 0.6659, 0.6674, 0.5515], ["Ga", 0.8323, 0.0001, 0.5532], ["Ga", 0.6675, 0.1667, 0.5521], ["Ga", 0.8343, 0.5002, 0.5511], ["Ga", 0.0015, 0.835, 0.5513], ["Ga", 0.9984, 0.3327, 0.5525], ["N", 0.0, 0.5, 0.5376], ["N", 0.1667, 0.8333, 0.5376], ["N", 0.0, 0.0, 0.5376], ["N", 0.1667, 0.3333, 0.5376], ["N", 0.3333, 0.6667, 0.5376], ["N", 0.3333, 0.1667, 0.5376], ["N", 0.5, 0.5, 0.5376], ["N", 0.6667, 0.8333, 0.5376], ["N", 0.5, 0.0, 0.5376], ["N", 0.6667, 0.3333, 0.5376], ["N", 0.8333, 0.6667, 0.5376], ["N", 0.8333, 0.1667, 0.5376], ["Ga", 0.0, 0.5, 0.4952], ["Ga", 0.1667, 0.8333, 0.4952], ["Ga", 0.0, 0.0, 0.4952], ["Ga", 0.1667, 0.3333, 0.4952], ["Ga", 0.3333, 0.6667, 0.4952], ["Ga", 0.3333, 0.1667, 0.4952], ["Ga", 0.5, 0.5, 0.4952], ["Ga", 0.6667, 0.8333, 0.4952], ["Ga", 0.5, 0.0, 0.4952], ["Ga", 0.6667, 0.3333, 0.4952], ["Ga", 0.8333, 0.6667, 0.4952], ["Ga", 0.8333, 0.1667, 0.4952], ["N", 0.1667, 0.6667, 0.4814], ["N", 0.3333, 1.0, 0.4814], ["N", 0.1667, 0.1667, 0.4814], ["N", 0.3333, 0.5, 0.4814], ["N", 0.5, 0.8333, 0.4814], ["N", 0.5, 0.3333, 0.4814], ["N", 0.6667, 0.6667, 0.4814], ["N", 0.8333, 1.0, 0.4814], ["N", 0.6667, 0.1667, 0.4814], ["N", 0.8333, 0.5, 0.4814], ["N", 0.0, 0.8333, 0.4814], ["N", 1.0, 0.3333, 0.4814], ["Ga", 0.1667, 0.6667, 0.439], ["Ga", 0.3333, 1.0, 0.439], ["Ga", 0.1667, 0.1667, 0.439], ["Ga", 0.3333, 0.5, 0.439], ["Ga", 0.5, 0.8333, 0.439], ["Ga", 0.5, 0.3333, 0.439], ["Ga", 0.6667, 0.6667, 0.439], ["Ga", 0.8333, 1.0, 0.439], ["Ga", 0.6667, 0.1667, 0.439], ["Ga", 0.8333, 0.5, 0.439], ["Ga", 0.0, 0.8333, 0.439], ["Ga", 1.0, 0.3333, 0.439], ["N", 0.0, 0.5, 0.4251], ["N", 0.1667, 0.8333, 0.4251], ["N", 0.0, 0.0, 0.4251], ["N", 0.1667, 0.3333, 0.4251], ["N", 0.3333, 0.6667, 0.4251], ["N", 0.3333, 0.1667, 0.4251], ["N", 0.5, 0.5, 0.4251], ["N", 0.6667, 0.8333, 0.4251], ["N", 0.5, 0.0, 0.4251], ["N", 0.6667, 0.3333, 0.4251], ["N", 0.8333, 0.6667, 0.4251], ["N", 0.8333, 0.1667, 0.4251], ["Ga", 0.0, 0.5, 0.3827], ["Ga", 0.1667, 0.8333, 0.3827], ["Ga", 0.0, 0.0, 0.3827], ["Ga", 0.1667, 0.3333, 0.3827], ["Ga", 0.3333, 0.6667, 0.3827], ["Ga", 0.3333, 0.1667, 0.3827], ["Ga", 0.5, 0.5, 0.3827], ["Ga", 0.6667, 0.8333, 0.3827], ["Ga", 0.5, 0.0, 0.3827], ["Ga", 0.6667, 0.3333, 0.3827], ["Ga", 0.8333, 0.6667, 0.3827], ["Ga", 0.8333, 0.1667, 0.3827], ["N", 0.1667, 0.6667, 0.3689], ["N", 0.3333, 1.0, 0.3689], ["N", 0.1667, 0.1667, 0.3689], ["N", 0.3333, 0.5, 0.3689], ["N", 0.5, 0.8333, 0.3689], ["N", 0.5, 0.3333, 0.3689], ["N", 0.6667, 0.6667, 0.3689], ["N", 0.8333, 1.0, 0.3689], ["N", 0.6667, 0.1667, 0.3689], ["N", 0.8333, 0.5, 0.3689], ["N", 0.0, 0.8333, 0.3689], ["N", 1.0, 0.3333, 0.3689], ["H", 0.3333, 1.0, 0.3468], ["H", 0.1667, 0.1667, 0.3468], ["H", 0.3333, 0.5, 0.3468], ["H", 0.5, 0.8333, 0.3468], ["H", 0.6667, 0.6667, 0.3468], ["H", 0.6667, 0.1667, 0.3468], ["H", 0.8333, 0.5, 0.3468], ["H", 0.0, 0.8333, 0.3468], ["H", 1.0, 0.3333, 0.3468], ["Ga", 0.9953, 0.4966, 0.0004], ["Ga", 0.1692, 0.8297, 0.0006], ["Ga", 0.0003, 0.9956, 0.9996], ["Ga", 0.1648, 0.3273, 0.9976], ["Ga", 0.3298, 0.664, 0.996], ["Ga", 0.3372, 0.1702, 0.9991], ["Ga", 0.4985, 0.5029, 0.9982], ["Ga", 0.6672, 0.8306, 0.9983], ["Ga", 0.4995, 0.9982, 0.0073], ["Ga", 0.6652, 0.3328, 0.0032], ["Ga", 0.8274, 0.6586, 0.9996], ["Ga", 0.831, 0.1666, 0.9991], ["N", 0.1657, 0.6613, 0.0134], ["N", 0.3334, 0.0009, 0.0141], ["N", 0.1665, 0.1634, 0.0132], ["N", 0.3289, 0.4984, 0.0122], ["N", 0.497, 0.8287, 0.0128], ["N", 0.4997, 0.3367, 0.0143], ["N", 0.6651, 0.6665, 0.0139], ["N", 0.8337, 0.0004, 0.0126], ["N", 0.6664, 0.1641, 0.0153], ["N", 0.8329, 0.4971, 0.0155], ["N", 0.0002, 0.8292, 0.0134], ["N", 0.999, 0.3299, 0.0131], ["Ga", 0.1669, 0.6653, 0.0557], ["Ga", 0.3316, 0.0006, 0.0569], ["Ga", 0.1664, 0.1667, 0.0555], ["Ga", 0.3325, 0.4996, 0.0548], ["Ga", 0.4993, 0.8299, 0.0562], ["Ga", 0.4994, 0.3346, 0.0562], ["Ga", 0.6663, 0.6661, 0.0557], ["Ga", 0.8335, 0.0001, 0.0554], ["Ga", 0.6685, 0.1677, 0.0575], ["Ga", 0.8342, 0.5008, 0.0568], ["Ga", 0.9995, 0.8326, 0.0557], ["Ga", 0.0006, 0.333, 0.0555], ["N", 0.0, 0.5, 0.0701], ["N", 0.1667, 0.8333, 0.0701], ["N", 0.0, 0.0, 0.0701], ["N", 0.1667, 0.3333, 0.0701], ["N", 0.3333, 0.6667, 0.0701], ["N", 0.3333, 0.1667, 0.0701], ["N", 0.5, 0.5, 0.0701], ["N", 0.6667, 0.8333, 0.0701], ["N", 0.5, 0.0, 0.0701], ["N", 0.6667, 0.3333, 0.0701], ["N", 0.8333, 0.6667, 0.0701], ["N", 0.8333, 0.1667, 0.0701], ["Ga", 0.0, 0.5, 0.1125], ["Ga", 0.1667, 0.8333, 0.1125], ["Ga", 0.0, 0.0, 0.1125], ["Ga", 0.1667, 0.3333, 0.1125], ["Ga", 0.3333, 0.6667, 0.1125], ["Ga", 0.3333, 0.1667, 0.1125], ["Ga", 0.5, 0.5, 0.1125], ["Ga", 0.6667, 0.8333, 0.1125], ["Ga", 0.5, 0.0, 0.1125], ["Ga", 0.6667, 0.3333, 0.1125], ["Ga", 0.8333, 0.6667, 0.1125], ["Ga", 0.8333, 0.1667, 0.1125], ["N", 0.1667, 0.6667, 0.1264], ["N", 0.3333, 1.0, 0.1264], ["N", 0.1667, 0.1667, 0.1264], ["N", 0.3333, 0.5, 0.1264], ["N", 0.5, 0.8333, 0.1264], ["N", 0.5, 0.3333, 0.1264], ["N", 0.6667, 0.6667, 0.1264], ["N", 0.8333, 1.0, 0.1264], ["N", 0.6667, 0.1667, 0.1264], ["N", 0.8333, 0.5, 0.1264], ["N", 0.0, 0.8333, 0.1264], ["N", 1.0, 0.3333, 0.1264], ["Ga", 0.1667, 0.6667, 0.1688], ["Ga", 0.3333, 1.0, 0.1688], ["Ga", 0.1667, 0.1667, 0.1688], ["Ga", 0.3333, 0.5, 0.1688], ["Ga", 0.5, 0.8333, 0.1688], ["Ga", 0.5, 0.3333, 0.1688], ["Ga", 0.6667, 0.6667, 0.1688], ["Ga", 0.8333, 1.0, 0.1688], ["Ga", 0.6667, 0.1667, 0.1688], ["Ga", 0.8333, 0.5, 0.1688], ["Ga", 0.0, 0.8333, 0.1688], ["Ga", 1.0, 0.3333, 0.1688], ["N", 0.0, 0.5, 0.1826], ["N", 0.1667, 0.8333, 0.1826], ["N", 0.0, 0.0, 0.1826], ["N", 0.1667, 0.3333, 0.1826], ["N", 0.3333, 0.6667, 0.1826], ["N", 0.3333, 0.1667, 0.1826], ["N", 0.5, 0.5, 0.1826], ["N", 0.6667, 0.8333, 0.1826], ["N", 0.5, 0.0, 0.1826], ["N", 0.6667, 0.3333, 0.1826], ["N", 0.8333, 0.6667, 0.1826], ["N", 0.8333, 0.1667, 0.1826], ["Ga", 0.0, 0.5, 0.225], ["Ga", 0.1667, 0.8333, 0.225], ["Ga", 0.0, 0.0, 0.225], ["Ga", 0.1667, 0.3333, 0.225], ["Ga", 0.3333, 0.6667, 0.225], ["Ga", 0.3333, 0.1667, 0.225], ["Ga", 0.5, 0.5, 0.225], ["Ga", 0.6667, 0.8333, 0.225], ["Ga", 0.5, 0.0, 0.225], ["Ga", 0.6667, 0.3333, 0.225], ["Ga", 0.8333, 0.6667, 0.225], ["Ga", 0.8333, 0.1667, 0.225], ["N", 0.1667, 0.6667, 0.2389], ["N", 0.3333, 1.0, 0.2389], ["N", 0.1667, 0.1667, 0.2389], ["N", 0.3333, 0.5, 0.2389], ["N", 0.5, 0.8333, 0.2389], ["N", 0.5, 0.3333, 0.2389], ["N", 0.6667, 0.6667, 0.2389], ["N", 0.8333, 1.0, 0.2389], ["N", 0.6667, 0.1667, 0.2389], ["N", 0.8333, 0.5, 0.2389], ["N", 0.0, 0.8333, 0.2389], ["N", 1.0, 0.3333, 0.2389], ["H", 0.3333, 1.0, 0.261], ["H", 0.1667, 0.1667, 0.261], ["H", 0.3333, 0.5, 0.261], ["H", 0.5, 0.8333, 0.261], ["H", 0.6667, 0.6667, 0.261], ["H", 0.6667, 0.1667, 0.261], ["H", 0.8333, 0.5, 0.261], ["H", 0.0, 0.8333, 0.261], ["H", 1.0, 0.3333, 0.261], ["O", 0.222, 0.7306, 0.76], ["O", 0.9793, 0.9002, 0.7563], ["Y", 0.8502, 0.543, 0.6768], ["O", 0.1904, 0.826, 0.9615], ["Y", 0.9933, 0.7925, 0.9384], ["O", 0.2063, 0.6722, 0.7006], ["O", 0.0583, 0.9526, 0.839], ["Ti", 0.7627, 0.3824, 0.7414], ["O", 0.8415, 0.9334, 0.6987], ["O", 0.4897, 0.8703, 0.7806], ["Y", 0.5203, 0.6837, 0.9265], ["O", 0.4156, 0.8266, 0.836], ["O", 0.69, 0.8902, 0.8999], ["O", 0.8505, 0.6845, 0.6434], ["Y", 0.0929, 0.8075, 0.7341], ["O", 0.7236, 0.375, 0.9119], ["O", 0.4996, 0.4104, 0.7937], ["O", 0.5073, 0.1989, 0.6907], ["O", 0.9734, 0.4707, 0.9601], ["Ti", 0.6484, 0.2084, 0.6697], ["Ti", 0.3304, 0.8431, 0.7996], ["O", 0.2007, 0.6256, 0.8102], ["O", 0.0966, 0.4015, 0.8509], ["Y", 0.5307, 0.3611, 0.9347], ["Y", 0.726, 0.5361, 0.8064], ["O", 0.2149, 0.9406, 0.9112], ["Ti", 0.0344, 0.7661, 0.829], ["O", 0.346, 0.2382, 0.8988], ["O", 0.6963, 0.358, 0.6464], ["Y", 0.9729, 0.1477, 0.6798], ["O", 0.9995, 0.0713, 0.9006], ["O", 0.9977, 0.9812, 0.959], ["O", 0.2652, 0.9892, 0.7166], ["O", 0.2373, 0.2061, 0.6929], ["Y", 0.2264, 0.4329, 0.8049], ["O", 0.8059, 0.1713, 0.9586], ["O", 0.1288, 0.6535, 0.9106], ["Ti", 0.1954, 0.6746, 0.6628], ["O", 0.5868, 0.215, 0.7495], ["O", 0.3176, 0.2158, 0.8347], ["Y", 0.3911, 0.2052, 0.7313], ["O", 0.6583, 0.7864, 0.6516], ["O", 0.9997, 0.233, 0.7229], ["O", 0.316, 0.5284, 0.8987], ["Y", 0.1807, 0.1486, 0.9311], ["O", 0.1535, 0.8584, 0.7976], ["Ti", 0.8167, 0.3368, 0.941], ["O", 0.8558, 0.4348, 0.8599], ["O", 0.2012, 0.8356, 0.647], ["Y", 0.773, 0.8604, 0.7446], ["O", 0.3373, 0.6665, 0.6463], ["Y", 0.2723, 0.037, 0.8673], ["Y", 0.3049, 0.0389, 0.6714], ["Ti", 0.9312, 0.3277, 0.8694], ["O", 0.3547, 0.1866, 0.9601], ["O", 0.4213, 0.0398, 0.8044], ["O", 0.4, 0.5771, 0.7759], ["Y", 0.5839, 0.9565, 0.868], ["O", 0.9526, 0.5642, 0.7432], ["O", 0.5543, 0.6823, 0.7273], ["Ti", 0.5338, 0.5382, 0.7566], ["O", 0.4964, 0.5119, 0.9588], ["O", 0.6679, 0.3161, 0.9641], ["O", 0.6089, 0.4181, 0.8525], ["Y", 0.4102, 0.4202, 0.8701], ["O", 0.6993, 0.6247, 0.689], ["O", 0.1472, 0.3124, 0.6483], ["O", 0.9731, 0.7681, 0.693], ["O", 0.9854, 0.9833, 0.6494], ["Ti", 0.0676, 0.579, 0.7757], ["O", 0.9449, 0.3283, 0.9095], ["Ti", 0.658, 0.2765, 0.8515], ["O", 0.6841, 0.6967, 0.7826], ["Y", 0.1561, 0.4777, 0.9317], ["O", 0.2999, 0.1558, 0.7753], ["O", 0.1564, 0.7836, 0.8559], ["O", 0.6412, 0.2781, 0.8122], ["O", 0.8254, 0.6386, 0.9611], ["O", 0.5053, 0.1194, 0.8655], ["Ti", 0.3083, 0.3421, 0.6667], ["O", 0.666, 0.8395, 0.9592], ["Ti", 0.9587, 0.2342, 0.7597], ["O", 0.1171, 0.4466, 0.7638], ["Ti", 0.4277, 0.2264, 0.8045], ["O", 0.811, 0.1699, 0.6531], ["O", 0.0193, 0.5358, 0.6489], ["Y", 0.5414, 0.7391, 0.8104], ["O", 0.3911, 0.4032, 0.7375], ["Y", 0.308, 0.5789, 0.732], ["O", 0.8405, 0.6949, 0.8418], ["O", 0.6828, 0.4883, 0.7511], ["Ti", 0.8645, 0.8201, 0.6721], ["Ti", 0.5513, 0.6328, 0.6768], ["O", 0.0647, 0.215, 0.7892], ["O", 0.8408, 0.3107, 0.7687], ["Y", 0.0933, 0.032, 0.7927], ["Y", 0.8688, 0.9035, 0.8673], ["O", 0.7741, 0.345, 0.7022], ["O", 0.3348, 0.2094, 0.6429], ["O", 0.6993, 0.8897, 0.8395], ["O", 0.767, 0.1738, 0.8571], ["Y", 0.6335, 0.1052, 0.7816], ["O", 0.8819, 0.7699, 0.9003], ["O", 0.5095, 0.0527, 0.6483], ["O", 0.9468, 0.5984, 0.803], ["O", 0.1511, 0.3064, 0.9576], ["Y", 0.8325, 0.0129, 0.9336], ["Y", 0.7754, 0.5634, 0.8836], ["O", 0.328, 0.6682, 0.9554], ["O", 0.3609, 0.5077, 0.6891], ["O", 0.4081, 0.8264, 0.9007], ["O", 0.3926, 0.5591, 0.8382], ["Y", 0.2555, 0.642, 0.8616], ["Ti", 0.2677, 0.8118, 0.9245], ["O", 0.4919, 0.4912, 0.6477], ["O", 0.7958, 0.0517, 0.764], ["O", 0.5773, 0.5384, 0.9019]]}, "definitions": "The barrier for holes is the channel's valence edge less the insulator's, and that for electrons is the insulator's conduction edge less the channel's. By our own rule, the glass's valence edge passes over one filled level for every 20 anions, which in oxides usually puts it 0.2 to 0.7 eV under the highest, and with nitrogen can put it further. Its conduction edge passes over up to as many empty levels that are spread over fewer than ten atoms.", "run_times": ["r²SCAN and HSE06 on the channel's crystal (4 atoms): 11 s on 16 vCPUs (Intel Xeon).", "melt, quench and vibrations of the glass with PET-MAD, 6 runs (100 atoms): 2,021 to 2,573 s each on 4 vCPUs (AMD EPYC).", "r²SCAN relaxation of the glass in the DFT code, 6 runs (100 atoms): 117 to 569 s each on 16 vCPUs (AMD EPYC, Intel Xeon).", "levels of the glass in the DFT code, once with HSE06 and twice with dielectric-dependent PBE0, 6 runs (100 atoms): 233 to 410 s each on 16 vCPUs (AMD EPYC, Intel Xeon).", "melt and quench of the insulator on the channel with PET-MAD, 10 runs (285 atoms): 504 to 1,901 s each on 16 vCPUs (AMD EPYC, Intel Xeon).", "r²SCAN relaxation of the stack in the DFT code, 10 runs (375 atoms): 374 to 1,716 s each on 16 vCPUs (Intel Xeon)."]}